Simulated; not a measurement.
{"material": "amorphous SiO₂/largely crystalline HfO₂ with an oxide layer of 50% Ba and 50% Rb", "family": "dipole layers between amorphous silica and largely crystalline hafnia", "design": {"dopant": "Ba", "codopant": "Rb", "share": 50}, "added_cations_1e14_per_cm2": {"Ba": 3.63, "Rb": 3.63}, "method": "Learned potentials made this structure. NEP89 quenched the two films, and PET-MAD relaxed them, and then, with every mass set to 25 u, melted the middle of the stack at 5000 K, held it at 3200 K for 4.5 ps, cooled it to 1400 K in 9 ps and then to 100 K, and relaxed it. r²SCAN at 500 eV (PAW, Γ point, dipole correction) then relaxed it for up to 12 steps, towards 0.12 eV/Å. Atoms tagged 0 stayed where the potentials put them, and those tagged 2 moved as one body. The undoped stacks' and crystalline oxides' values were calculated beforehand in the DFT code, with the same PAW files. A threshold shift is the vacuum step of a blank, which is the same stack with a layer of HfO₂, less this stack's.", "check_against_measurements": "This method missed its check: for six elements, differences between mean shifts were 0.32 V off, where 0.25 was allowed and predicting no change gives 0.44. That supports a large change's direction, and not its size. The other quantities are unchecked. No measured shift was compared for Ba. No measured shift was compared for Rb.", "limits": "There is no silicon channel, gate metal or fixed charge, and the layer was put at the interface by hand. The potentials have no explicit long-range electrostatics. PET-MAD's energies favour large dipoles more than r²SCAN's do, so it probably exaggerates differences between layers. The slab's free faces can set its gap. The melt's height is fixed by an assumed volume for each oxide, which the added thickness mostly repeats.", "note": "This is one small glass. Its step scatters from glass to glass by 0.6 to 1.2 V, depending on the layer, so only the mean of many is a prediction. A state's shares are as the DFT code divides it among the atoms, and another division would give other shares.", "zero_of_the_shifts": "The blank only adds HfO₂ to HfO₂, which should shift nothing, yet its vacuum step lies 0.26 ± 0.05 V from that of the stack with no layer, for an unknown cause. So the zero of these shifts is unsure by about that much, and those from the blank were mostly more negative than the measured ones.", "threshold_shift_of_all_cells_V": {"mean": -1.64, "standard_error": 0.106, "cells": 126, "mean_from_the_stack_with_no_layer": -1.378}, "r2SCAN": {"vacuum_step_hafnia_less_silica_eV": -1.115, "slab_gap_eV": 2.963, "highest_filled_state_shares": {"Si": 0.06, "O": 0.94, "Hf": 0.0, "Rb": 0.0, "Ba": 0.0}, "lowest_empty_state_shares": {"Si": 0.13, "O": 0.63, "Hf": 0.03, "Rb": 0.14, "Ba": 0.07}, "threshold_shift_V": -0.304, "largest_force_left_eV_per_angstrom": 0.092, "dopants": {"Ba": {"effective_coordination_number": 4.18, "oxygen_bond_angstrom": 2.618, "share_of_its_oxygens_on_Si": 0.56, "share_of_its_oxygens_on_Hf": 0.5}, "Rb": {"effective_coordination_number": 6.7, "oxygen_bond_angstrom": 2.99, "share_of_its_oxygens_on_Si": 0.82, "share_of_its_oxygens_on_Hf": 0.21}}, "Si_O_Si_bridges": 44, "oxygens_on_one_Si": 9, "O_O_bonds": 0}, "structure_from_the_learned_potentials": {"cell_angstrom": [10.5, 10.5, 30.0], "elements": "Si O O Si Si Si Si O O Si Si O Si O O O O O O Si O O Si O O O O Si O Si O Si O O O O O O Si O O O Si O Si O Si Si O Si O Si Si O O Si O O O O O O O Si O Si O O O O O O O O O Hf Hf Hf O O O Hf O Hf O Hf O Hf Hf Hf O O O Hf O O Hf Hf O O Hf Hf O O O Hf O O Hf O O Hf O O O O O Hf Hf O O Hf O O Hf O O Hf Hf O O O O O O O O O O O Hf O O O Rb O Ba Rb Rb O Rb Ba O O O Ba O Ba", "tags": "00011000001101010111011001100101111101110100111110001101111001001010101012121222221222212211211211212121112211121121212211221222211121121121112211111111111111", "positions_angstrom": [[0.76, 0.581, 6.132], [4.452, 4.374, 8.298], [8.65, 3.185, 7.021], [3.368, 3.471, 13.702], [10.136, 4.961, 10.592], [4.683, 7.5, 6.831], [5.706, 1.906, 6.224], [0.191, 9.733, 6.838], [2.17, 0.05, 5.479], [8.631, 1.666, 6.432], [6.952, 7.456, 10.991], [5.475, 8.191, 11.269], [9.533, 9.768, 7.981], [1.12, 4.549, 11.004], [4.379, 6.017, 6.218], [9.93, 6.581, 10.618], [1.183, 1.844, 7.057], [1.341, 0.526, 11.51], [5.508, 0.676, 14.84], [8.769, 0.206, 17.185], [5.341, 3.475, 5.96], [5.678, 10.258, 9.669], [4.947, 0.972, 13.394], [3.704, 10.429, 7.734], [3.813, 7.754, 8.187], [3.529, 0.233, 13.037], [1.303, 6.818, 8.555], [9.352, 4.511, 7.625], [2.787, 3.875, 6.321], [0.084, 7.233, 11.953], [4.206, 8.718, 5.841], [8.441, 5.527, 12.906], [10.284, 10.013, 9.437], [7.194, 6.314, 12.1], [8.877, 9.371, 16.305], [7.342, 0.379, 18.007], [7.197, 1.58, 5.681], [7.651, 8.989, 11.106], [3.547, 3.429, 9.383], [5.986, 0.344, 12.227], [8.646, 0.603, 7.674], [3.618, 4.136, 10.794], [1.56, 3.396, 7.268], [2.054, 3.38, 8.814], [2.547, 7.457, 9.235], [3.1, 4.892, 12.969], [2.523, 5.326, 11.445], [1.958, 0.773, 13.029], [2.194, 8.944, 10.021], [7.62, 7.162, 7.98], [9.89, 1.242, 5.439], [4.726, 0.668, 8.764], [6.136, 9.696, 11.1], [2.109, 2.403, 13.404], [8.622, 8.436, 7.977], [0.896, 9.715, 10.599], [7.132, 6.815, 9.516], [4.039, 1.863, 9.661], [4.725, 2.611, 13.225], [9.582, 4.357, 9.221], [0.354, 4.46, 6.989], [9.49, 6.814, 13.146], [4.675, 0.869, 5.504], [4.265, 4.461, 6.673], [0.116, 8.837, 11.784], [3.661, 10.243, 6.109], [3.13, 6.544, 10.512], [8.454, 5.859, 7.396], [1.484, 6.624, 12.397], [5.608, 1.663, 7.841], [8.09, 4.752, 14.219], [6.298, 7.531, 7.093], [3.59, 7.08, 15.826], [6.539, 1.575, 24.559], [4.662, 0.214, 18.709], [5.101, 1.574, 23.033], [6.158, 1.607, 19.143], [10.357, 5.069, 23.029], [6.213, 10.323, 22.746], [8.984, 5.068, 24.497], [3.688, 6.829, 22.554], [10.351, 1.573, 23.03], [9.941, 6.819, 18.813], [5.099, 8.575, 23.039], [3.686, 10.327, 22.551], [7.686, 10.322, 24.131], [8.946, 3.314, 22.546], [3.637, 6.7, 20.398], [7.689, 6.821, 24.132], [7.69, 3.318, 24.129], [1.826, 10.063, 19.633], [1.63, 1.605, 17.415], [3.728, 8.579, 24.511], [0.814, 5.29, 19.197], [10.082, 8.689, 20.842], [8.939, 6.824, 22.547], [3.64, 10.43, 20.383], [8.645, 10.238, 20.511], [1.287, 8.574, 24.558], [10.083, 5.08, 20.886], [2.436, 6.824, 24.136], [8.78, 3.339, 20.36], [6.222, 3.322, 22.738], [10.087, 1.534, 20.89], [3.43, 3.822, 15.281], [3.701, 3.351, 20.486], [0.973, 3.321, 22.738], [6.545, 5.07, 24.559], [0.853, 1.459, 19.18], [1.372, 8.798, 17.204], [2.39, 4.839, 20.367], [2.438, 3.321, 24.132], [1.864, 7.17, 19.655], [2.424, 1.847, 20.332], [0.966, 6.823, 22.745], [4.386, 8.563, 20.785], [0.964, 10.324, 22.745], [8.477, 6.842, 20.321], [2.434, 10.325, 24.135], [8.98, 8.574, 24.502], [4.346, 6.195, 18.619], [3.706, 5.451, 16.726], [3.729, 1.574, 24.508], [3.695, 3.32, 22.55], [6.159, 5.013, 18.916], [6.214, 6.824, 22.748], [1.293, 5.071, 24.558], [10.35, 8.574, 23.031], [5.106, 5.071, 23.035], [10.382, 3.365, 18.952], [7.575, 1.512, 20.565], [7.528, 8.667, 20.475], [8.936, 10.324, 22.544], [4.945, 5.084, 20.882], [4.931, 1.554, 20.929], [6.54, 8.573, 24.561], [1.757, 5.069, 17.419], [4.818, 3.181, 18.852], [1.287, 1.577, 24.56], [5.701, 4.938, 16.895], [0.626, 8.564, 18.948], [7.397, 3.27, 18.667], [3.733, 5.072, 24.503], [8.98, 1.568, 24.504], [6.728, 3.672, 10.102], [9.066, 1.554, 16.353], [0.583, 3.163, 15.898], [3.798, 7.739, 13.282], [8.808, 0.1, 13.618], [7.589, 4.966, 20.589], [6.215, 8.336, 17.084], [0.336, 8.009, 15.264], [9.077, 4.483, 11.777], [1.172, 0.026, 14.195], [7.233, 6.633, 18.769], [6.798, 3.087, 15.699], [9.782, 10.454, 18.628], [3.192, 10.414, 16.458]]}, "structure_after_r2SCAN": {"cell_angstrom": [10.5, 10.5, 30.0], "elements": "Si O O Si Si Si Si O O Si Si O Si O O O O O O Si O O Si O O O O Si O Si O Si O O O O O O Si O O O Si O Si O Si Si O Si O Si Si O O Si O O O O O O O Si O Si O O O O O O O O O Hf Hf Hf O O O Hf O Hf O Hf O Hf Hf Hf O O O Hf O O Hf Hf O O Hf Hf O O O Hf O O Hf O O Hf O O O O O Hf Hf O O Hf O O Hf O O Hf Hf O O O O O O O O O O O Hf O O O Rb O Ba Rb Rb O Rb Ba O O O Ba O Ba", "tags": "00011000001101010111011001100101111101110100111110001101111001001010101012121222221222212211211211212121112211121121212211221222211121121121112211111111111111", "positions_angstrom": [[0.76, 0.581, 6.132], [4.452, 4.374, 8.298], [8.65, 3.185, 7.021], [3.438, 3.516, 13.608], [10.161, 4.999, 10.56], [4.683, 7.5, 6.831], [5.706, 1.906, 6.224], [0.191, 9.733, 6.838], [2.17, 0.05, 5.479], [8.631, 1.666, 6.432], [6.986, 7.484, 10.98], [5.533, 8.245, 11.286], [9.533, 9.768, 7.981], [1.139, 4.574, 10.98], [4.379, 6.017, 6.218], [9.916, 6.617, 10.575], [1.183, 1.844, 7.057], [1.368, 0.578, 11.396], [5.496, 0.737, 14.721], [8.763, 0.375, 16.966], [5.341, 3.475, 5.96], [5.702, 10.247, 9.629], [5.023, 1.054, 13.25], [3.704, 10.429, 7.734], [3.813, 7.754, 8.187], [3.634, 0.33, 12.781], [1.336, 6.716, 8.624], [9.352, 4.511, 7.625], [2.787, 3.875, 6.321], [0.093, 7.271, 11.892], [4.206, 8.718, 5.841], [8.484, 5.575, 12.882], [10.282, 10.027, 9.422], [7.22, 6.343, 12.092], [8.874, 9.531, 16.101], [7.32, 0.595, 17.742], [7.197, 1.58, 5.681], [7.717, 9.006, 11.039], [3.546, 3.426, 9.375], [6.126, 0.434, 12.138], [8.646, 0.603, 7.674], [3.624, 4.147, 10.776], [1.56, 3.396, 7.268], [2.054, 3.38, 8.814], [2.565, 7.425, 9.237], [3.128, 4.952, 12.932], [2.54, 5.358, 11.413], [2.053, 0.822, 12.882], [2.199, 8.934, 9.983], [7.62, 7.162, 7.98], [9.89, 1.242, 5.439], [4.726, 0.668, 8.764], [6.216, 9.732, 11.056], [2.19, 2.438, 13.298], [8.622, 8.436, 7.977], [0.92, 9.73, 10.55], [7.125, 6.82, 9.511], [4.042, 1.86, 9.666], [4.812, 2.698, 13.092], [9.582, 4.357, 9.221], [0.354, 4.46, 6.989], [9.512, 6.87, 13.098], [4.675, 0.869, 5.504], [4.265, 4.461, 6.673], [0.152, 8.876, 11.757], [3.661, 10.243, 6.109], [3.212, 6.575, 10.525], [8.454, 5.859, 7.396], [1.484, 6.64, 12.325], [5.608, 1.663, 7.841], [8.165, 4.796, 14.201], [6.298, 7.531, 7.093], [3.601, 7.186, 15.613], [6.503, 1.758, 24.333], [4.651, 0.385, 18.502], [5.065, 1.756, 22.807], [6.135, 1.783, 18.928], [10.32, 5.252, 22.803], [6.177, 10.505, 22.52], [8.948, 5.251, 24.271], [3.651, 7.012, 22.328], [10.315, 1.756, 22.804], [9.936, 7.004, 18.567], [5.062, 8.758, 22.813], [3.649, 10.51, 22.325], [7.65, 10.505, 23.905], [8.909, 3.496, 22.32], [3.621, 6.882, 20.173], [7.653, 7.004, 23.905], [7.653, 3.501, 23.903], [1.804, 10.249, 19.429], [1.594, 1.784, 17.194], [3.691, 8.762, 24.285], [0.805, 5.474, 18.966], [10.059, 8.862, 20.62], [8.903, 7.006, 22.32], [3.615, 10.614, 20.165], [8.627, 10.42, 20.294], [1.251, 8.757, 24.332], [10.063, 5.273, 20.65], [2.4, 7.006, 23.91], [8.764, 3.52, 20.132], [6.186, 3.505, 22.512], [10.062, 1.724, 20.662], [3.517, 3.839, 15.187], [3.689, 3.531, 20.263], [0.936, 3.504, 22.512], [6.508, 5.252, 24.333], [0.831, 1.643, 18.954], [1.392, 8.964, 17.023], [2.381, 5.01, 20.112], [2.402, 3.504, 23.906], [1.844, 7.348, 19.457], [2.415, 2.037, 20.08], [0.929, 7.006, 22.519], [4.356, 8.746, 20.561], [0.927, 10.507, 22.519], [8.48, 7.025, 20.091], [2.398, 10.507, 23.909], [8.943, 8.756, 24.275], [4.336, 6.373, 18.399], [3.724, 5.579, 16.53], [3.693, 1.757, 24.281], [3.658, 3.503, 22.324], [6.162, 5.208, 18.707], [6.178, 7.007, 22.522], [1.256, 5.254, 24.332], [10.314, 8.757, 22.805], [5.069, 5.254, 22.808], [10.363, 3.55, 18.721], [7.549, 1.678, 20.344], [7.517, 8.853, 20.242], [8.899, 10.507, 22.318], [4.928, 5.264, 20.657], [4.912, 1.74, 20.705], [6.503, 8.755, 24.335], [1.74, 5.25, 17.184], [4.803, 3.36, 18.619], [1.25, 1.76, 24.334], [5.728, 5.117, 16.691], [0.619, 8.742, 18.752], [7.39, 3.448, 18.464], [3.697, 5.255, 24.277], [8.943, 1.751, 24.278], [6.649, 3.776, 10.259], [9.093, 1.706, 16.118], [0.544, 3.372, 15.698], [3.685, 7.939, 13.122], [8.91, 0.266, 13.472], [7.576, 5.153, 20.372], [6.197, 8.526, 16.846], [0.35, 8.139, 15.121], [9.115, 4.528, 11.764], [1.333, 0.024, 14.055], [7.233, 6.825, 18.546], [6.774, 3.163, 15.6], [9.756, 10.636, 18.401], [3.182, 10.592, 16.285]]}, "run_times": ["melt and quench of 2 cells with the learned potential PET-MAD, 64 runs (158 atoms): 2,030 to 7,822 s each on 4 vCPUs (AMD EPYC, Intel Xeon).", "r²SCAN relaxation, 126 runs (158 atoms): 132 to 1,208 s each on 16 vCPUs (AMD EPYC, Intel Xeon).", "HSE06 single point, 4 runs (158 atoms): 403 to 913 s each on 16 vCPUs (AMD EPYC, Intel Xeon)."]}